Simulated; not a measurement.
{"series": "Core levels of the products of the adsorption of MeCHO on H-ended (100) faces", "what_changes": "the semiconductor", "about": "These values are gathered from the members' own records, and the series may have further members that aren't given here. A pair of members is compared in the methods that have both. The methods disagree on it if two put it in opposite orders, each by more than any stated margin, and it's otherwise too close to tell if one is within that margin. Signs are counted likewise. A percentage is null where the mean size is within the margin. Agreement between methods doesn't show that they're right.", "quantities": [{"quantity": "O 1s binding energy from the clean face's vacuum level, in eV", "methods_and_checks": ["Plane-wave PAW DFT in VASP 6.6.1, as the difference of total energies with and without a core hole, corrected on a surface for the hole's periodic images. Each functional takes the same structure, which r²SCAN+rVV10 in our DFT code relaxed, mostly from a learned potential's proposal. Each element's binding energies are tied to one measured line, so the functionals' agreement on their size shows little, and it's their changes between members that test them. The runs have a frozen core, and on our test molecules r²SCAN's 2p shifts of Al, Si, P and S were on average 6 to 7% larger than all-electron PySCF's, by up to 0.6 eV, and some metals' were off by as large a share or more. A small shift whose initial- and final-state parts nearly cancel can be off by a larger one. A member with unlike atoms of an element gives the sort that its note names. Unless the quantity names an element, that atom can be of another element from one member to the next, as the one that binds comes first. Outside metals each face has its own zero, its vacuum level, so a change of binding energy between faces includes that of their potentials, and spectra wouldn't show it as it stands. Members can differ in their site and coverage, and their own records have the known errors."], "members": [{"member": "Si(100)-(2×1), with one H on each dimer atom", "note": "1s of O in C2H5O, bonded to C, and to Si of the surface", "r²SCAN": 536.23, "HSE06": 536.17, "PBEsol": 536.29}, {"member": "Si₀.₅Ge₀.₅(100)-(2×1), with one H on each dimer atom", "note": "1s of O in C2H5O, bonded to C, and to Si of the surface", "r²SCAN": 536.22, "HSE06": 536.15, "PBEsol": 536.28}], "agreement": {"margin": 0.1, "all methods": {"on_each_member's_sign": {"agree": 2, "disagree": 0}, "on_each_pair's_order": {"agree": 0, "disagree": 0, "too_close_to_tell": 1}}, "HSE06 against r²SCAN": {"on_each_member's_sign": {"agree": 2, "disagree": 0}, "on_each_pair's_order": {"agree": 0, "disagree": 0, "too_close_to_tell": 1}, "mean_difference": -0.065, "mean_absolute_difference_as_percent_of_the_mean_size": 0.0, "mean_absolute_difference_in_changes_between_members_as_percent_of_their_mean_size": null}, "PBEsol against r²SCAN": {"on_each_member's_sign": {"agree": 2, "disagree": 0}, "on_each_pair's_order": {"agree": 0, "disagree": 0, "too_close_to_tell": 1}, "mean_difference": 0.06, "mean_absolute_difference_as_percent_of_the_mean_size": 0.0, "mean_absolute_difference_in_changes_between_members_as_percent_of_their_mean_size": null}}}, {"quantity": "shift from free MeCHO's O bonded to C, in eV", "methods_and_checks": ["Plane-wave PAW DFT in VASP 6.6.1, as the difference of total energies with and without a core hole, corrected on a surface for the hole's periodic images. Each functional takes the same structure, which r²SCAN+rVV10 in our DFT code relaxed, mostly from a learned potential's proposal. Each element's binding energies are tied to one measured line, so the functionals' agreement on their size shows little, and it's their changes between members that test them. The runs have a frozen core, and on our test molecules r²SCAN's 2p shifts of Al, Si, P and S were on average 6 to 7% larger than all-electron PySCF's, by up to 0.6 eV, and some metals' were off by as large a share or more. A small shift whose initial- and final-state parts nearly cancel can be off by a larger one. A member with unlike atoms of an element gives the sort that its note names. Unless the quantity names an element, that atom can be of another element from one member to the next, as the one that binds comes first. Outside metals each face has its own zero, its vacuum level, so a change of binding energy between faces includes that of their potentials, and spectra wouldn't show it as it stands. Members can differ in their site and coverage, and their own records have the known errors."], "members": [{"member": "Si(100)-(2×1), with one H on each dimer atom", "note": "1s of O in C2H5O, bonded to C, and to Si of the surface; counted from free MeCHO's O bonded to C", "r²SCAN": -2.22, "HSE06": -2.29, "PBEsol": -2.27}, {"member": "Si₀.₅Ge₀.₅(100)-(2×1), with one H on each dimer atom", "note": "1s of O in C2H5O, bonded to C, and to Si of the surface; counted from free MeCHO's O bonded to C", "r²SCAN": -2.23, "HSE06": -2.31, "PBEsol": -2.28}], "agreement": {"margin": 0.1, "all methods": {"on_each_member's_sign": {"agree": 2, "disagree": 0}, "on_each_pair's_order": {"agree": 0, "disagree": 0, "too_close_to_tell": 1}}, "HSE06 against r²SCAN": {"on_each_member's_sign": {"agree": 2, "disagree": 0}, "on_each_pair's_order": {"agree": 0, "disagree": 0, "too_close_to_tell": 1}, "mean_difference": -0.075, "mean_absolute_difference_as_percent_of_the_mean_size": 3.4, "mean_absolute_difference_in_changes_between_members_as_percent_of_their_mean_size": null}, "PBEsol against r²SCAN": {"on_each_member's_sign": {"agree": 2, "disagree": 0}, "on_each_pair's_order": {"agree": 0, "disagree": 0, "too_close_to_tell": 1}, "mean_difference": -0.05, "mean_absolute_difference_as_percent_of_the_mean_size": 2.2, "mean_absolute_difference_in_changes_between_members_as_percent_of_their_mean_size": null}}}, {"quantity": "C 1s binding energy from the clean face's vacuum level, in eV", "methods_and_checks": ["Plane-wave PAW DFT in VASP 6.6.1, as the difference of total energies with and without a core hole, corrected on a surface for the hole's periodic images. Each functional takes the same structure, which r²SCAN+rVV10 in our DFT code relaxed, mostly from a learned potential's proposal. Each element's binding energies are tied to one measured line, so the functionals' agreement on their size shows little, and it's their changes between members that test them. The runs have a frozen core, and on our test molecules r²SCAN's 2p shifts of Al, Si, P and S were on average 6 to 7% larger than all-electron PySCF's, by up to 0.6 eV, and some metals' were off by as large a share or more. A small shift whose initial- and final-state parts nearly cancel can be off by a larger one. A member with unlike atoms of an element gives the sort that its note names. Unless the quantity names an element, that atom can be of another element from one member to the next, as the one that binds comes first. Outside metals each face has its own zero, its vacuum level, so a change of binding energy between faces includes that of their potentials, and spectra wouldn't show it as it stands. Members can differ in their site and coverage, and their own records have the known errors."], "members": [{"member": "Si(100)-(2×1), with one H on each dimer atom", "note": "1s of C in C2H5O, bonded to 2 H, O and C", "r²SCAN": 290.89, "HSE06": 290.9, "PBEsol": 290.83}, {"member": "Si₀.₅Ge₀.₅(100)-(2×1), with one H on each dimer atom", "note": "1s of C in C2H5O, bonded to 2 H, O and C", "r²SCAN": 290.87, "HSE06": 290.88, "PBEsol": 290.8}], "agreement": {"margin": 0.1, "all methods": {"on_each_member's_sign": {"agree": 2, "disagree": 0}, "on_each_pair's_order": {"agree": 0, "disagree": 0, "too_close_to_tell": 1}}, "HSE06 against r²SCAN": {"on_each_member's_sign": {"agree": 2, "disagree": 0}, "on_each_pair's_order": {"agree": 0, "disagree": 0, "too_close_to_tell": 1}, "mean_difference": 0.01, "mean_absolute_difference_as_percent_of_the_mean_size": 0.0, "mean_absolute_difference_in_changes_between_members_as_percent_of_their_mean_size": null}, "PBEsol against r²SCAN": {"on_each_member's_sign": {"agree": 2, "disagree": 0}, "on_each_pair's_order": {"agree": 0, "disagree": 0, "too_close_to_tell": 1}, "mean_difference": -0.065, "mean_absolute_difference_as_percent_of_the_mean_size": 0.0, "mean_absolute_difference_in_changes_between_members_as_percent_of_their_mean_size": null}}}, {"quantity": "shift from free MeCHO's C bonded to H, O and C, in eV", "methods_and_checks": ["Plane-wave PAW DFT in VASP 6.6.1, as the difference of total energies with and without a core hole, corrected on a surface for the hole's periodic images. Each functional takes the same structure, which r²SCAN+rVV10 in our DFT code relaxed, mostly from a learned potential's proposal. Each element's binding energies are tied to one measured line, so the functionals' agreement on their size shows little, and it's their changes between members that test them. The runs have a frozen core, and on our test molecules r²SCAN's 2p shifts of Al, Si, P and S were on average 6 to 7% larger than all-electron PySCF's, by up to 0.6 eV, and some metals' were off by as large a share or more. A small shift whose initial- and final-state parts nearly cancel can be off by a larger one. A member with unlike atoms of an element gives the sort that its note names. Unless the quantity names an element, that atom can be of another element from one member to the next, as the one that binds comes first. Outside metals each face has its own zero, its vacuum level, so a change of binding energy between faces includes that of their potentials, and spectra wouldn't show it as it stands. Members can differ in their site and coverage, and their own records have the known errors."], "members": [{"member": "Si(100)-(2×1), with one H on each dimer atom", "note": "1s of C in C2H5O, bonded to 2 H, O and C; counted from free MeCHO's C bonded to H, O and C", "r²SCAN": -3.17, "HSE06": -3.26, "PBEsol": -3.19}, {"member": "Si₀.₅Ge₀.₅(100)-(2×1), with one H on each dimer atom", "note": "1s of C in C2H5O, bonded to 2 H, O and C; counted from free MeCHO's C bonded to H, O and C", "r²SCAN": -3.2, "HSE06": -3.28, "PBEsol": -3.22}], "agreement": {"margin": 0.1, "all methods": {"on_each_member's_sign": {"agree": 2, "disagree": 0}, "on_each_pair's_order": {"agree": 0, "disagree": 0, "too_close_to_tell": 1}}, "HSE06 against r²SCAN": {"on_each_member's_sign": {"agree": 2, "disagree": 0}, "on_each_pair's_order": {"agree": 0, "disagree": 0, "too_close_to_tell": 1}, "mean_difference": -0.085, "mean_absolute_difference_as_percent_of_the_mean_size": 2.7, "mean_absolute_difference_in_changes_between_members_as_percent_of_their_mean_size": null}, "PBEsol against r²SCAN": {"on_each_member's_sign": {"agree": 2, "disagree": 0}, "on_each_pair's_order": {"agree": 0, "disagree": 0, "too_close_to_tell": 1}, "mean_difference": -0.02, "mean_absolute_difference_as_percent_of_the_mean_size": 0.6, "mean_absolute_difference_in_changes_between_members_as_percent_of_their_mean_size": null}}}, {"quantity": "shift from free MeCHO's C bonded to 3 H and C, in eV", "methods_and_checks": ["Plane-wave PAW DFT in VASP 6.6.1, as the difference of total energies with and without a core hole, corrected on a surface for the hole's periodic images. Each functional takes the same structure, which r²SCAN+rVV10 in our DFT code relaxed, mostly from a learned potential's proposal. Each element's binding energies are tied to one measured line, so the functionals' agreement on their size shows little, and it's their changes between members that test them. The runs have a frozen core, and on our test molecules r²SCAN's 2p shifts of Al, Si, P and S were on average 6 to 7% larger than all-electron PySCF's, by up to 0.6 eV, and some metals' were off by as large a share or more. A small shift whose initial- and final-state parts nearly cancel can be off by a larger one. A member with unlike atoms of an element gives the sort that its note names. Unless the quantity names an element, that atom can be of another element from one member to the next, as the one that binds comes first. Outside metals each face has its own zero, its vacuum level, so a change of binding energy between faces includes that of their potentials, and spectra wouldn't show it as it stands. Members can differ in their site and coverage, and their own records have the known errors."], "members": [{"member": "Si(100)-(2×1), with one H on each dimer atom", "note": "1s of C in C2H5O, bonded to 3 H and C; counted from free MeCHO's C bonded to 3 H and C", "r²SCAN": -1.81, "HSE06": -1.85, "PBEsol": -1.83}, {"member": "Si₀.₅Ge₀.₅(100)-(2×1), with one H on each dimer atom", "note": "1s of C in C2H5O, bonded to 3 H and C; counted from free MeCHO's C bonded to 3 H and C", "r²SCAN": -1.83, "HSE06": -1.87, "PBEsol": -1.86}], "agreement": {"margin": 0.1, "all methods": {"on_each_member's_sign": {"agree": 2, "disagree": 0}, "on_each_pair's_order": {"agree": 0, "disagree": 0, "too_close_to_tell": 1}}, "HSE06 against r²SCAN": {"on_each_member's_sign": {"agree": 2, "disagree": 0}, "on_each_pair's_order": {"agree": 0, "disagree": 0, "too_close_to_tell": 1}, "mean_difference": -0.04, "mean_absolute_difference_as_percent_of_the_mean_size": 2.2, "mean_absolute_difference_in_changes_between_members_as_percent_of_their_mean_size": null}, "PBEsol against r²SCAN": {"on_each_member's_sign": {"agree": 2, "disagree": 0}, "on_each_pair's_order": {"agree": 0, "disagree": 0, "too_close_to_tell": 1}, "mean_difference": -0.025, "mean_absolute_difference_as_percent_of_the_mean_size": 1.4, "mean_absolute_difference_in_changes_between_members_as_percent_of_their_mean_size": null}}}, {"quantity": "shift from the substrate's own line, of a surface atom that the species has changed, in eV", "methods_and_checks": ["Plane-wave PAW DFT in VASP 6.6.1, as the difference of total energies with and without a core hole, corrected on a surface for the hole's periodic images. Each functional takes the same structure, which r²SCAN+rVV10 in our DFT code relaxed, mostly from a learned potential's proposal. Each element's binding energies are tied to one measured line, so the functionals' agreement on their size shows little, and it's their changes between members that test them. The runs have a frozen core, and on our test molecules r²SCAN's 2p shifts of Al, Si, P and S were on average 6 to 7% larger than all-electron PySCF's, by up to 0.6 eV, and some metals' were off by as large a share or more. A small shift whose initial- and final-state parts nearly cancel can be off by a larger one. A member with unlike atoms of an element gives the sort that its note names. Unless the quantity names an element, that atom can be of another element from one member to the next, as the one that binds comes first. Outside metals each face has its own zero, its vacuum level, so a change of binding energy between faces includes that of their potentials, and spectra wouldn't show it as it stands. Members can differ in their site and coverage, and their own records have the known errors."], "members": [{"member": "Si(100)-(2×1), with one H on each dimer atom", "note": "2p3/2 of surface Si bonded to 3 Si, and to O of the species", "r²SCAN": 0.81, "HSE06": 0.81, "PBEsol": 0.72}, {"member": "Si₀.₅Ge₀.₅(100)-(2×1), with one H on each dimer atom", "note": "2p3/2 of surface Si bonded to Si and 2 Ge, and to O of the species", "r²SCAN": 0.75, "HSE06": 0.76, "PBEsol": 0.67}], "agreement": {"margin": 0.1, "all methods": {"on_each_member's_sign": {"agree": 2, "disagree": 0}, "on_each_pair's_order": {"agree": 0, "disagree": 0, "too_close_to_tell": 1}}, "HSE06 against r²SCAN": {"on_each_member's_sign": {"agree": 2, "disagree": 0}, "on_each_pair's_order": {"agree": 0, "disagree": 0, "too_close_to_tell": 1}, "mean_difference": 0.005, "mean_absolute_difference_as_percent_of_the_mean_size": 0.6, "mean_absolute_difference_in_changes_between_members_as_percent_of_their_mean_size": null}, "PBEsol against r²SCAN": {"on_each_member's_sign": {"agree": 2, "disagree": 0}, "on_each_pair's_order": {"agree": 0, "disagree": 0, "too_close_to_tell": 1}, "mean_difference": -0.085, "mean_absolute_difference_as_percent_of_the_mean_size": 10.9, "mean_absolute_difference_in_changes_between_members_as_percent_of_their_mean_size": null}}}]}